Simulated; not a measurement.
{"formula": "Y3Co7Ni2", "space_group": "R-3m", "property": "relaxed structure and formation energy", "method": {"name": "r²SCAN", "program": "dft", "known_error": "On magnetic metals in our tests, it missed measured formation enthalpies by 0.08 eV per atom and volumes by 2% on average. Its competing phases and elements may have used any of our builds. Put on one zero, their energies agreed within 0.13 meV per atom in nine of ten, but about one magnetic run in fifty ended in another state."}, "notes": ["A learned potential took the relaxation's first steps, and DFT finished it. No distortion of lower symmetry was looked for, except any that an order of spins or orbitals brings, so the crystal may be unstable against one.", "The hull is built from a list of measured and predicted phases of these elements, in the same method. Most of those were relaxed by a learned potential and then loosely by DFT, which in a few left the potential's cell as it was.", "In our tests the cohesive energies of 22 transition metals missed by 0.4 eV per atom on average, and a compound carries its elements' errors in proportion.", "The states at the Fermi level are averaged over about 0.1 eV.", "A label such as Y1 counts that element's sites, in the structure's order.", "The formation energy is relative to hcp Y (ferromagnetic in r²SCAN, unlike the real metal; the moments lower that metal by about 40 meV per Y atom), ferromagnetic fcc Co (lower in r²SCAN than its usual form) and ferromagnetic fcc Ni.", "Our list of phases has no other structure of this formula, so none was compared.", "r²SCAN puts the magnetic metals Cr, Fe and Co too low in energy beside many of their compounds, so one that has been made can seem unstable, most of all where that element is among its competing phases. In our tests, the formation energies of CoSb, Co₂P, Zr₂Co, HfCo₂, FeGe, FeSi and Cr₃Si lay about 0.1 to 0.2 eV per atom above measured ones, but those of Pt's alloys with Cr or Fe (CrPt₃, FePt, FePt₃ and Fe₃Pt) lay about as far below.", "r²SCAN can give a metal moments that are too large, or that the real one lacks, and can choose the wrong order."], "caution": "Some of these results are doubtful; see the notes after them.", "values": {"formation_energy_eV_per_atom": -0.129, "energy_above_hull_meV_per_atom": 53, "cohesive_energy_eV_per_atom": 4.69, "band_gap_eV": 0.0, "states_at_fermi_level_per_eV_per_atom": 0.87, "unenhanced_sommerfeld_coefficient_mJ_per_K2_per_mol_of_atoms": 2.05, "density_g_per_cm3": 7.61, "volume_Å3_per_atom": 14.49, "magnetic_order": "ferromagnetic", "kind_of_order_is_decided_in_this_method": false, "net_moment_μB_per_formula_unit": 9.86, "dimensions_of_bonding": 3, "is_polar": false, "nearest_neighbours_Å": {"Co–Co": 2.43, "Co–Ni": 2.44, "Y–Ni": 2.85, "Y–Co": 2.87}, "neighbours": {"Y1": "6 Ni at 2.85 Å, 12 Co at 3.18 Å and 2 Y at 3.47 Å", "Y2": "12 Co (6 at 2.87, 3 at 2.92 and 3 at 3.14 Å) and 4 Y (3 at 3.14 and 1 at 3.47 Å)", "Co1": "6 Co at 2.54 Å and 6 Y at 2.92 Å [icosahedron]", "Co2": "5 Co (2 at 2.43, 2 at 2.50 and 1 at 2.54 Å), 2 Ni at 2.44 and 2.48 Å and 5 Y (2 at 2.87, 1 at 3.14 and 2 at 3.18 Å) [icosahedron]", "Ni": "6 Co (3 at 2.44 and 3 at 2.48 Å), 3 Y at 2.85 Å and 3 Ni at 2.85 Å"}, "lowest_mixture_of_other_formulas": [{"formula": "Y3Co8", "space_group": "Im-3m", "share_of_atoms": 0.575, "formation_energy_eV_per_atom": -0.14, "structure_is_by_analogy": true}, {"formula": "Y15Ni32", "space_group": "F-43m", "share_of_atoms": 0.245, "formation_energy_eV_per_atom": -0.371, "structure_is_from": "the Materials Project"}, {"formula": "YCo11", "space_group": "I4_1/amd", "share_of_atoms": 0.18, "formation_energy_eV_per_atom": -0.06, "structure_is_from": "our own calculations"}], "energy_above_that_mixture_meV_per_atom": 53}, "structure": {"cell": {"a": 4.929, "c": 24.78}, "sites": [["Y", "3a", 0, 0, 0], ["Y", "6c", 0, 0, 0.14], ["Co", "3b", 0, 0, 0.5], ["Co", "18h", 0.1692, 0.8308, 0.2524], ["Ni", "6c", 0, 0, 0.3316]], "relaxed_in": "r²SCAN", "before_relaxation": {"source": "a calculated one from the Open Quantum Materials Database", "space_group": "R-3m", "cell": {"a": 4.926, "c": 24.537}, "sites": [["Y", "3a", 0, 0, 0], ["Y", "6c", 0, 0, 0.1394], ["Co", "3b", 0, 0, 0.5], ["Co", "18h", 0.1666, 0.8334, 0.2519], ["Ni", "6c", 0, 0, 0.3336]]}}, "notes_on_the_results": {"notes": ["The relaxed crystal is itself among the listed phases, one from OQMD.", "The magnetic order is undecided, since the lowest states are too close to rank with confidence."]}, "run_times": {"relaxation_and_ground_state": ["The learned potential PET-OMat, first guess at the structure, which DFT may not use (12 atoms): 12 s on 4 vCPUs (AMD EPYC).", "r²SCAN single point, 7 runs: from 12 s (12 atoms, 256 k-points, light settings) to 35 s (12 atoms, 256 k-points, spin-polarised, light settings) on 4 vCPUs (AMD EPYC), summing to 2.8 min.", "r²SCAN single point, 14 runs (spin-polarised): from 12 s (12 atoms, 512 k-points) to 3.5 min (24 atoms, 128 k-points, light settings) on 16 vCPUs (AMD EPYC), summing to 8.7 min.", "r²SCAN relaxation, 6 runs (spin-polarised): from 21 s (12 atoms, 256 k-points, 6 steps) to 3.5 min (48 atoms, 64 k-points, 8 steps) on 16 vCPUs (AMD EPYC), summing to 7.3 min.", "r²SCAN single point with band energies (12 atoms, 512 k-points, bands at 150 k-points, spin-polarised): 33 s on 16 vCPUs (AMD EPYC).", "Together these used 4.6 vCPU-hours."]}}